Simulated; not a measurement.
{"formula": "MnZr(AsO4)2", "space_group": "I-4m2", "property": "Bader charges", "method": {"name": "r²SCAN+U (U = 1.7 eV on Mn), with Bader's analysis of the density", "program": "our DFT code", "known_error": "In our tests on over 100 crystals, our DFT code's and VASP's mean charges of an element differed by 0.01 e in the median, and by about 0.3 e at most, in perchlorates, where our DFT code's match a calculation with all the electrons."}, "notes": ["Sites are numbered by element in the order of the structure's list, and are given only where an element's atoms differ by 0.05 e or more.", "A Bader charge is not an oxidation state: in a salt it's usually smaller, and in an alloy it also counts how the atoms share the space.", "Our own script averages the atoms' charges, and gives any maximum of the density on a bond between two like atoms of a non-metal or metalloid to those atoms.", "The remaining notes are on the crystal's structure and ground state.", "In our tests on oxides of divalent Mn or Ni, the gap in r²SCAN with a U was mostly too narrow, by up to 1.8 eV.", "r²SCAN+U can choose the wrong magnetic order, or give one to a crystal that really has none."], "values": {"mean_charges_e": {"Mn": 1.64, "Zr": 2.77, "As": 2.84, "O": -1.26}, "charges_of_unlike_sites_e": {"As1": 2.88, "As2": 2.79}, "mean_basin_volumes_Å3": {"Mn": 9.3, "Zr": 9.8, "As": 7.6, "O": 13.4}}, "structure": {"cell": {"a": 6.79, "c": 6.148}, "sites": [["Mn", "2a", 0, 0, 0], ["Zr", "2c", 0, 0.5, 0.25], ["As", "2b", 0, 0, 0.5], ["As", "2d", 0, 0.5, 0.75], ["O", "8i", 0.191, 0, 0.6742], ["O", "8i", 0.3173, 0, 0.0628]], "relaxed_in": "r²SCAN+U (U = 1.7 eV on Mn)", "starting_structure": "a calculated one from the Alexandria database"}, "ground_state": {"method": "r²SCAN+U", "program": "our DFT code", "energy_above_hull_meV_per_atom": 0, "magnetic_order": "antiferromagnetic"}, "run_times": {"this_property": ["Our DFT code, r²SCAN+U single point with Bader charges (24 atoms, 128 k-points, spin-polarised): 44 s on 16 vCPUs (AMD EPYC)."]}}